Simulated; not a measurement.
{"formula": "CrIrPt2", "space_group": "P4/mmm", "property": "magnetic ground state among collinear orders", "method": {"name": "r²SCAN", "program": "dft", "known_error": "On metals of V to Ni other than oxides and halides in our tests, it told rightly whether a magnet has a net moment or is an antiferromagnet in 82 of 96, made strong magnets' net moments 14% too large on average, and gave moments to 13 of 22 that have no magnetic order. Its competing phases and elements may have used any of our builds. Put on one zero, their energies agreed within 0.13 meV per atom in nine of ten, but about one magnetic run in fifty ended in another state."}, "notes": ["The moments are spins alone, and a site's is that within a sphere whose radius is about 0.4 of its atom's shortest bond.", "The values with spin–orbit coupling rest on a further run, with no atom moved and the spins started along c. All the others leave it out.", "The polarisation is averaged over about 0.1 eV.", "Moments that are too large can reverse the polarisation's sign, as they do in iron.", "r²SCAN puts the magnetic metals Cr, Fe and Co too low in energy beside many of their compounds, so one that has been made can seem unstable, most of all where that element is among its competing phases.", "In our tests r²SCAN made most magnetic metals' net moments too large, a few by over half. A weak moment can be several times too large, and even a large one may not be real."], "caution": "Some of these results are doubtful; see the notes after them.", "values": {"magnetic_order": "ferromagnetic", "kind_of_order_is_decided_in_this_method": true, "net_moment_μB_per_formula_unit": 2.52, "magnetisation_T": 0.51, "site_moments_μB": {"Cr": 2.86, "Ir": -0.26, "Pt": -0.06}, "spin_polarisation_at_fermi_level_percent": 54, "with_spin_orbit": {"sizes_of_spin_moments_μB": {"Cr": 2.87, "Ir": 0.26}, "net_spin_moment_μB_per_formula_unit": 2.55}, "without_it_on_the_same_k_points": {"sizes_of_spin_moments_μB": {"Cr": 2.86, "Ir": 0.27}, "net_spin_moment_μB_per_formula_unit": 2.53}, "list_of_orders": [{"order": "parallel spins", "energy_meV_per_magnetic_atom": 0}, {"order": "spins opposed in none of the Cr–Cr pairs at 3.85 Å and half at 3.89 Å", "energy_meV_per_magnetic_atom": 36}, {"order": "spins opposed in all of the Cr–Cr pairs at 3.85 Å and all at 3.89 Å", "energy_meV_per_magnetic_atom": 63}, {"order": "spins opposed in none of the Cr–Cr pairs at 3.85 Å and all at 3.89 Å", "energy_meV_per_magnetic_atom": 132}]}, "structure": {"cell": {"a": 3.851, "c": 3.887}, "sites": [["Cr", "1a", 0, 0, 0], ["Ir", "1c", 0.5, 0.5, 0], ["Pt", "2e", 0, 0.5, 0.5]], "relaxed_in": "r²SCAN", "starting_structure": "a calculated one from the Alexandria database"}, "ground_state": {"method": "r²SCAN", "program": "dft", "energy_above_hull_meV_per_atom": 67}, "notes_on_the_results": {"notes": ["By their coarse meshes of k-points, the list's energies can be several meV off.", "The opposed moments on Ir are too small to count in the order's name, and over 0.5 μB they would make it ferrimagnetic.", "This is the lowest state found from eight collinear starts. The list's distances and energies, per Cr, are from rougher runs with fewer k-points, on the structure relaxed from parallel spins. With the two compared states relaxed and with the full k-points, the best other state of short period (spins opposed in all of the pairs at 3.85 Å and all at 3.89 Å) lies 67 meV per Cr higher. An order that turns over less often, as with two layers up and two down, or unevenly, as with one spin in four, lies closer to parallel spins, at +24 meV per Cr with the full k-points, but isn't counted as the best other state. The list leaves out further states, from +139 up."]}}